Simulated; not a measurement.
{"formula": "MnPO4", "space_group": "Pnma", "property": "core-level binding energy in X-ray photoemission", "of": {"line": "O 1s"}, "method": {"name": "HSE06 without the valence electrons' spin–orbit coupling, with a core electron taken out of one atom in a supercell of 96 atoms, and the valence electrons relaxed (ΔSCF)", "program": "dft", "known_error": "In our tests without moments, this calculation in HSE06 missed 25 measured lines of B to Ti by 0.45 eV on average, mostly on the low side."}, "notes": ["The spins were started in the crystal's antiferromagnetic order, but without its U.", "Counted from the valence band's top, an energy tells as much of that top as of the atom's charge, and a spectrum that is counted from the Fermi level would lie higher.", "The sites of O are numbered as the structure lists them, and a value without a site is the mean over its atoms.", "The energies are the calculation's own, with no measured line to set their scale. In the supercell, the DFT code's search for a lower state of the electrons was off. Satellites, vibrations and surfaces are left out.", "The remaining notes are on the crystal's structure and ground state.", "In our tests on oxides, the gap in r²SCAN with a U missed measured ones by 0.5 eV on average, and was about as often too wide as too narrow.", "r²SCAN+U can choose the wrong magnetic order, or give one to a crystal that really has none."], "values": {"binding_energy_from_the_valence_band_top_eV": 527.95, "binding_energy_from_the_valence_band_top_by_site_eV": {"O1": 527.93, "O2": 527.94, "O3": 527.97}, "counted_from": "the valence band's top"}, "structure": {"cell": {"a": 9.681, "b": 5.941, "c": 4.812}, "sites": [["Mn", "4c", 0.2133, 0.25, 0.0839], ["P", "4c", 0.4023, 0.25, 0.6013], ["O", "4c", 0.0583, 0.25, 0.8505], ["O", "4c", 0.3773, 0.25, 0.2874], ["O", "8d", 0.1673, 0.5476, 0.2478]], "relaxed_in": "r²SCAN+U (U = 1.7 eV on Mn)", "starting_structure": "a calculated one from the Open Quantum Materials Database"}, "ground_state": {"method": "r²SCAN+U", "program": "dft", "energy_above_hull_meV_per_atom": 16, "magnetic_order": "antiferromagnetic"}, "notes_on_the_results": {"notes": ["The same calculation in plain r²SCAN gives a mean of 529.83 eV. Part of that difference is the core's own, and alike in all of the element's crystals.", "The hole leaves the supercell charged. The DFT code adds 0.45 eV for its periodic images, with the electrons' permittivity of 3.7 to 5.0 that it gives in PBEsol+U.", "The remaining notes are on the crystal's structure and ground state.", "The crystal lies 16 meV per atom above another structure of this formula, one built by analogy with a form of MnAsO₄, in space group P2_1/c."]}, "run_times": {"this_property": ["HSE06 single point (24 atoms, 32 k-points, spin-polarised): 3.8 min on 16 vCPUs (AMD EPYC).", "PBEsol+U DFPT permittivity and Born charges with their ground state (24 atoms, 90 k-points, 192-point k-mesh for the field's response in a reduced basis, spin-polarised): 4.1 min on 16 vCPUs (AMD EPYC).", "pydefect, image-charge correction: 2 s on 4 vCPUs (AMD EPYC).", "HSE06 ΔSCF core-level binding energy from a ground state and a core-hole run, 3 runs (96 atoms, 2×2×2 k-mesh, spin-polarised): 36 to 67 min each on 32 vCPUs (Intel Xeon), summing to 2.3 h.", "r²SCAN+U single point (24 atoms, 32 k-points, spin-polarised): 24 s on 4 vCPUs (Intel Xeon).", "r²SCAN single point (24 atoms, 32 k-points, spin-polarised): 41 s on 4 vCPUs (Intel Xeon).", "r²SCAN ΔSCF core-level binding energy from a ground state and a core-hole run, 3 runs (96 atoms, 2×2×2 k-mesh, spin-polarised): 2.8 to 5.7 min each on 16 vCPUs (AMD EPYC), summing to 11 min.", "Together these used 79 vCPU-hours."]}}